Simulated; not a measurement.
{"formula": "La2PtAgZn", "space_group": "P2_1/m", "property": "Bader charges", "method": {"name": "r²SCAN, with Bader's analysis of the density", "program": "our DFT code", "known_error": "In our tests on over 100 crystals, our DFT code's and VASP's mean charges of an element differed by 0.01 e in the median, and by about 0.3 e at most, in perchlorates, where our DFT code's match a calculation with all the electrons."}, "notes": ["A Bader charge is not an oxidation state: in a salt it's usually smaller, and in an alloy it also counts how the atoms share the space.", "Our own script averages the atoms' charges, and gives any maximum of the density on a bond between two like atoms of a non-metal or metalloid to those atoms.", "Electrons between the atoms, as in an electride, count as an atom's unless the density has a maximum there.", "The values leave out spin–orbit coupling."], "values": {"mean_charges_e": {"La": 1.4, "Pt": -1.51, "Ag": -1.13, "Zn": -0.16}, "mean_basin_volumes_Å3": {"La": 24.5, "Pt": 26.9, "Ag": 30.0, "Zn": 18.6}}, "structure": {"cell": {"a": 7.594, "b": 4.6, "c": 7.643, "beta": 111.01}, "sites": [["La", "2e", 0.0436, 0.25, 0.2099], ["La", "2e", 0.6472, 0.25, 0.3672], ["Pt", "2e", 0.092, 0.25, 0.6175], ["Ag", "2e", 0.6531, 0.25, 0.8449], ["Zn", "2e", 0.3322, 0.25, 0.9533]], "relaxed_in": "r²SCAN", "starting_structure": "a calculated one from the Alexandria database"}, "ground_state": {"method": "r²SCAN", "program": "our DFT code", "energy_above_hull_meV_per_atom": 60, "magnetic_order": "none"}, "run_times": {"this_property": ["Our DFT code, r²SCAN single point with Bader charges (10 atoms, 336 k-points): 21 s on 16 vCPUs (AMD EPYC)."]}}